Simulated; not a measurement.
{"formula": "W2MoSe2S4", "space_group": "P-6m2", "property": "point defect", "of": {"defect": "S vacancy", "site": ["S", "2h", "1/3", "2/3", 0.4058]}, "method": {"name": "HSE06 supercell at one k-point, with the atoms held where r²SCAN+rVV10 left them after a search in PBEsol, and corrected for its size", "program": "VASP 6.6.1, with our DFT code for the band gap and the permittivities, and pydefect 0.10.1 for the correction", "known_error": "Seven anion vacancies' levels were 0.5 eV from measured ones on average."}, "notes": ["The remaining notes are on the crystal's structure and ground state.", "The gap in r²SCAN+rVV10 is typically 20 to 30% too narrow, by our tests."], "caution": "Some of these results are doubtful; see the notes after them.", "values": {"stable_charges": null, "transition_levels": null}, "structure": {"cell": {"a": 3.21, "c": 19.655}, "sites": [["W", "2g", 0, 0, 0.327], ["Mo", "1c", "1/3", "2/3", 0], ["Se", "2g", 0, 0, 0.086], ["S", "2h", "1/3", "2/3", 0.2481], ["S", "2h", "1/3", "2/3", 0.4058]], "relaxed_in": "r²SCAN+rVV10", "starting_structure": "a calculated one from the Alexandria database"}, "ground_state": {"method": "r²SCAN+rVV10", "program": "our DFT code", "energy_above_hull_meV_per_atom": 20, "magnetic_order": "none"}, "notes_on_the_results": {"notes": ["Charges from +2 to −2 were calculated, in a supercell of 81 atoms whose images lie 9.6 Å apart. There, at one mean-value k-point, away from Γ, VASP relaxed ten defect structures with PBEsol, and then, with r²SCAN+rVV10, the best at each charge that the defect held. A relaxation stops, often at its first step in the second functional, once it is predicted to gain under 4 meV more in the first or 8 meV in the second, and that gain is counted. One that runs out of steps may have up to 50 meV left. The size correction (after Kumagai and Oba) uses a static permittivity of 5.1 to 14.0 by axis. Of two sites it is on the one that is lowest at a charge of +2, by 0.05 eV in PBEsol. Its other charges were started only there, and on another site its levels may differ.", "VASP then ran HSE06 on three of the defect's structures and on the perfect cell, with the atoms held. Those are the states that were stable in r²SCAN or might become so, and the hybrid hasn't tested any other charge. The valence-band top is the perfect cell's highest level, moved by r²SCAN's step from its k-point to the true top, and the gap of 1.5 eV is HSE06's by our DFT code. These values leave out spin–orbit coupling, which narrows the ground state's gap by 0.05 eV.", "Its levels in HSE06 aren't settled, since not every run finished soundly.", "Counting from the valence-band top, the study from r²SCAN+rVV10's energies, in the same gap, has (0/−1) at 1.20 eV; (−1/−2) at 1.32 eV.", "These further numbers aren't settled. By HSE06's own states, at 0 and −1, (0/−1) lies 0.22 eV below the conduction-band bottom."]}, "run_times": {"this_property": ["Our DFT code, r²SCAN single point, 2 runs (9 atoms): 16 s (98 k-points) and 18 s (288 k-points) on 4 vCPUs (AMD EPYC).", "Our DFT code, r²SCAN single point with band energies, 3 runs (9 atoms, 98 k-points): from 13 s (bands at 28 k-points) to 22 s (bands at 67 k-points) on 4 vCPUs (AMD EPYC), summing to 48 s.", "Our DFT code, HSE06 single point with band energies (9 atoms, 162 k-points, bands at 1 k-point): 62 s on 16 vCPUs (Intel Xeon).", "Our DFT code, r²SCAN single point with band energies (9 atoms, 162 k-points, bands at 4 k-points): 8 s on 4 vCPUs (Intel Xeon).", "Our DFT code, r²SCAN DFPT Γ-point phonons, permittivity and Born charges with their ground state (9 atoms, 200 k-points, further k-points of its own for the field's response): 52 s on 16 vCPUs (Intel Xeon).", "pydefect, finite-size charge corrections, 11 runs: 2 to 4 s each on 4 vCPUs, summing to 26 s.", "Its runs, timed or not, include those on the perfect crystal, and the semilocal search for the defect's structures."]}}